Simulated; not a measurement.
{"formula": "LaZn", "space_group": "Pm-3m", "property": "surface energy and work function", "of": {"face": "(1 0 0)", "terminations": ["Zn, with La at 1.88 Å beneath it as cut", "La, with Zn at 1.88 Å beneath it as cut"]}, "method": {"name": "r²SCAN on a slab", "program": "dft", "known_error": "In our r²SCAN tests, work functions were 0.2 eV too low on average and up to 0.7 (37 faces of 16 crystals), and five elements' mean surface energies within 21% of measurement; compounds' are untested."}, "notes": ["The surface stress is rough: in our test on one face of a metal, it went from 0.8 to 1.9 N/m with the mesh and the thickness.", "The cut breaks 28.4 La–Zn (3.25 Å) and 7.1 La–La (3.75 Å) bonds per nm², for the two new faces together.", "The slab's two sides differ, so its energy and stress are their means, and any pair of numbers is in the order of the terminations.", "The slab is bare and stoichiometric. A learned potential (PET-OMat) chose its cut and starting positions, from which r²SCAN relaxed it, with its middle held. A reconstruction may have been missed, and no other thickness was tried."], "structure": {"cell": {"a": 3.753}, "sites": [["La", "1a", 0, 0, 0], ["Zn", "1b", 0.5, 0.5, 0.5]], "relaxed_in": "r²SCAN", "starting_structure": "a measured one from the Crystallography Open Database", "slab": {"atoms": 8, "thickness_A": 15.0, "surface_cell": {"a": 3.75, "b": 3.75, "gamma": 90.0}}}, "values": {"mean_surface_energy_J_per_m2": 1.1, "work_function_eV": [4.09, 2.84], "mean_tensile_surface_stress_averaged_over_directions_N_per_m": 0.5, "outer_atoms_move_out_from_slab_middle_A": [{"Zn": -0.08}, {"La": -0.19}]}, "ground_state": {"method": "r²SCAN", "program": "dft", "energy_above_hull_meV_per_atom": 0, "magnetic_order": "none"}, "run_times": {"this_property": ["The learned potential PET-OMat, first guess at the structure, which DFT may not use (2 atoms): 8 s on 4 vCPUs (AMD EPYC).", "The learned potential PET-OMat, screening and relaxations of candidate slabs, 3 runs (at most 112 atoms): from 15 s (1 face) to 55 s (8 faces) on 16 vCPUs (AMD EPYC), summing to 86 s.", "r²SCAN relaxation in a fixed cell, 3 runs (cell with vacuum): from 14 s (12 atoms, 70 k-points, 4 steps) to 37 s (28 atoms, 28 k-points, 4 steps) on 16 vCPUs, summing to 78 s.", "r²SCAN relaxation in a fixed cell (8 atoms, 100 k-points, cell with vacuum, 4 steps): 24 s on 4 vCPUs (AMD EPYC).", "r²SCAN single point, 3 runs (cell with vacuum): from 22 s (14 atoms, 121 k-points) to 50 s (28 atoms, 66 k-points) on 16 vCPUs, summing to 1.8 min.", "r²SCAN single point, 5 runs: from 11 s (2 atoms, 4,050 k-points) to 50 s (4 atoms, 1,980 k-points) on 4 vCPUs (AMD EPYC), summing to 2.1 min.", "Together these used 83 vCPU-minutes.", "These runs were for 4 cuts of its faces together."]}}